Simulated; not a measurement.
{"formula": "SrYAgTe3", "space_group": "Cmcm", "property": "a calculation that gave no result", "of": {"calculation": "band gap's change with temperature"}, "method": {"name": "the non-adiabatic theory of Allen, Heine and Cardona, with r²SCAN's electrons and harmonic phonons from displaced atoms in a supercell", "program": "VASP 6.6.1, and our DFT code for the ground state and the response to a field"}, "notes": ["The remaining notes are on the crystal's structure and ground state.", "r²SCAN+rVV10 puts Cu's and Ag's filled d levels too high, so such a compound's gap is typically 0.6 to 1.1 eV too narrow, and can close.", "With spin–orbit coupling a gap in r²SCAN+rVV10 is usually too narrow, so it needn't be nearer the real one than the gap without."], "caution": "The crystal's structure or ground state is in some doubt; see the notes after the results.", "structure": {"cell": {"a": 4.409, "b": 14.651, "c": 11.358}, "sites": [["Ag", "4c", 0, 0.4717, 0.25], ["Sr", "4c", 0, 0.7599, 0.25], ["Y", "4a", 0, 0, 0], ["Te", "4c", 0, 0.0892, 0.25], ["Te", "8f", 0, 0.3571, 0.0556]], "relaxed_in": "r²SCAN+rVV10", "starting_structure": "a calculated one, made by putting other elements into a structure from the Materials Project or the Crystallography Open Database and relaxing it with the learned potential PET-OMat"}, "ground_state": {"method": "r²SCAN+rVV10", "program": "our DFT code", "energy_above_hull_meV_per_atom": 11, "magnetic_order": "none"}, "notes_on_the_results": {"notes": ["In r²SCAN it has an imaginary phonon, of 1i meV, away from Γ, so there are no harmonic vibrations to average over. So soft a mode depends on the functional and the meshes, and needn't mean that the crystal distorts. That phonon's wave vector is (0, 1, 0), in the reciprocal axes of the cell that is given.", "The vibrations are calculated without rVV10, in the cell that was relaxed with it, so this may come from the calculation and not from the crystal.", "The remaining notes are on the crystal's structure and ground state.", "The crystal lies 11 meV per atom above another structure of this formula, one from OQMD in space group Pnma."]}, "run_times": {"this_calculation": ["Our DFT code, r²SCAN single point (12 atoms, 80 k-points): 51 s on 4 vCPUs (Intel Xeon).", "Our DFT code, r²SCAN DFPT permittivity and Born charges with their ground state (12 atoms, 80 k-points, 605-point k-mesh for the density and further k-points of its own for the field's response): 2.4 min on 16 vCPUs (AMD EPYC).", "The learned potential PET-OMAD, relaxation, and quasi-harmonic phonons in supercells (12-atom unit cell): 64 s on 4 vCPUs (Intel Xeon)."]}}